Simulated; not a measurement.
{"formula": "Sc3RuPt2", "space_group": "P-3m1", "property": "relaxed structure and formation energy", "method": {"name": "r²SCAN", "program": "our DFT code", "known_error": "On alloys and other crystals with few anions or none in our tests, it missed measured formation enthalpies by 0.05 eV per atom and volumes by 1.5% on average. Its competing phases and elements may have used any of our builds. Put on one zero, their energies agreed within 0.13 meV per atom in nine of ten, but about one magnetic run in fifty ended in another state."}, "notes": ["A learned potential took the relaxation's first steps, and DFT finished it. No distortion of lower symmetry was looked for, except any that an order of spins or orbitals brings, so the crystal may be unstable against one.", "The values with spin–orbit coupling rest on a further run, with no atom moved. All the others leave it out. In our tests on six compounds, our DFT code and VASP differed by 0.01 eV per atom on average in the coupling's effect on the formation energy.", "The hull is built from a list of measured and predicted phases of these elements, in the same method. Most of those were relaxed by a learned potential and then loosely by DFT, which in a few left the potential's cell as it was.", "In our tests the cohesive energies of 22 transition metals missed by 0.4 eV per atom on average, and a compound carries its elements' errors in proportion.", "The states at the Fermi level are averaged over about 0.1 eV.", "A label such as Sc1 counts that element's sites, in the structure's order.", "The formation energy is relative to hcp Sc (ferromagnetic in r²SCAN, unlike the real metal; the moments lower that metal by about 40 meV per Sc atom), hcp Ru and fcc Pt."], "values": {"formation_energy_eV_per_atom": -1.099, "energy_above_hull_meV_per_atom": 36, "cohesive_energy_eV_per_atom": 6.06, "band_gap_eV": 0.0, "states_at_fermi_level_per_eV_per_atom": 0.62, "unenhanced_sommerfeld_coefficient_mJ_per_K2_per_mol_of_atoms": 1.45, "density_g_per_cm3": 10.11, "volume_Å3_per_atom": 17.13, "magnetic_order": "none", "formation_energy_with_spin_orbit_eV_per_atom": -1.083, "band_gap_with_spin_orbit_eV": 0.0, "states_at_fermi_level_with_spin_orbit_per_eV_per_atom": 0.62, "dimensions_of_bonding": 3, "is_polar": false, "nearest_neighbours_Å": {"Sc–Pt": 2.76, "Sc–Ru": 2.81}, "neighbours": {"Sc1": "2 Ru at 2.81 Å, 6 Pt at 2.82 Å and 6 Sc at 3.26 Å", "Sc2": "5 Pt (1 at 2.76, 3 at 2.81 and 1 at 2.87 Å), 3 Ru at 2.81 Å and 6 Sc (3 at 3.22 and 3 at 3.26 Å)", "Ru": "8 Sc at 2.81 Å and 6 Pt at 3.23 Å", "Pt": "8 Sc at 2.76 to 2.87 Å, 3 Ru at 3.23 Å and 3 Pt at 3.29 Å"}, "lowest_mixture_of_other_formulas": [{"formula": "Sc2RuPt", "space_group": "P4/mmm", "share_of_atoms": 0.667, "formation_energy_eV_per_atom": -1.041, "structure_is_from": "Alexandria"}, {"formula": "ScPt", "space_group": "Cmcm", "share_of_atoms": 0.333, "formation_energy_eV_per_atom": -1.32, "structure_is_from": "OQMD"}], "energy_above_that_mixture_meV_per_atom": 36}, "structure": {"cell": {"a": 4.593, "c": 5.628}, "sites": [["Sc", "1a", 0, 0, 0], ["Sc", "2d", "1/3", "2/3", 0.3373], ["Ru", "1b", 0, 0, 0.5], ["Pt", "2d", "1/3", "2/3", 0.8275]], "relaxed_in": "r²SCAN", "before_relaxation": {"source": "a calculated one from the Alexandria database", "space_group": "P-3m1", "cell": {"a": 4.618, "c": 5.656}, "sites": [["Sc", "1a", 0, 0, 0], ["Sc", "2d", "1/3", "2/3", 0.3378], ["Ru", "1b", 0, 0, 0.5], ["Pt", "2d", "1/3", "2/3", 0.828]]}}, "notes_on_the_results": {"notes": ["Another structure of this formula, one from Alexandria in space group P4/mmm, lies 29 meV per atom below the crystal. That structure has a formation energy of −1.127 eV per atom and 17.1 Å³ per atom, and is listed with 6 atoms in its primitive cell. On its own mesh of k-points, that structure's gap is zero in r²SCAN.", "The ScPt in the mixture lies 15 meV per atom below a measured form, which is in space group Pm-3m (COD 1523662).", "No lower state came from starting with parallel or opposed spins."]}, "run_times": {"relaxation_and_ground_state": ["The learned potential PET-MAD, first guess at the structure, which DFT may not use (6 atoms): 11 s on 4 vCPUs (AMD EPYC).", "Our DFT code, r²SCAN single point, 9 runs: from 8 s (6 atoms, 448 k-points, light settings) to 43 s (12 atoms, 243 k-points, spin-polarised, light settings) on 4 vCPUs (Intel Xeon), summing to 2.7 min.", "Our DFT code, r²SCAN single point, 2 runs (12 atoms, spin-polarised, light settings): 10 s (224 k-points) and 19 s (256 k-points) on 16 vCPUs.", "Our DFT code, r²SCAN relaxation (6 atoms, 448 k-points, 5 steps): 29 s on 4 vCPUs (Intel Xeon).", "Our DFT code, r²SCAN single point with band energies (6 atoms, 525 k-points, bands at 231 k-points): 23 s on 4 vCPUs (Intel Xeon).", "Our DFT code, r²SCAN single point with density of states (6 atoms, 240 k-points, 1,920-point k-mesh for the density of states): 21 s on 4 vCPUs (Intel Xeon).", "Our DFT code, r²SCAN+SOC single point with density of states (6 atoms, 240 k-points, 1,920-point k-mesh for the density of states): 15 s on 16 vCPUs (AMD EPYC).", "Together these used 28 vCPU-minutes."]}}